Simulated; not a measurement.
{"formula": "C16H12CdN2O8", "space_group": "P2/c", "property": "band gap under pressure", "method": {"name": "r²SCAN+rVV10, from cells of slightly less and more volume with the shape and atoms relaxed, at 0 K", "program": "dft", "known_error": "In our tests of r²SCAN on nine mostly stiff crystals without moments, the gap's dE/d ln V was on average 1.0 eV from the measured one and its dE/dP 7 meV per GPa, though a soft crystal's error per GPa can be many times that."}, "notes": ["Its molecules, chains or layers are only weakly bound to one another, so the modulus, and any slope per GPa, is rough.", "The remaining notes are on the crystal's structure and ground state.", "The gap in r²SCAN+rVV10 is typically 20 to 30% too narrow, by our tests."], "caution": "Some of these results are doubtful; see the notes after them.", "structure": {"cell": {"a": 8.092, "b": 7.826, "c": 13.348, "beta": 104.84}, "sites": [["N", "4g", 0.3601, 0.1689, 0.0845], ["H", "4g", 0.1408, 0.312, 0.0322], ["H", "4g", 0.1862, 0.0343, 0.97], ["H", "4g", 0.2419, 0.2992, 0.3078], ["H", "4g", 0.2973, 0.4092, 0.5802], ["H", "4g", 0.3609, 0.0878, 0.5446], ["H", "4g", 0.4172, 0.0325, 0.3558], ["Cd", "2e", 0, 0.8015, 0.25], ["C", "4g", 0.1596, 0.0549, 0.617], ["C", "4g", 0.2674, 0.0111, 0.0474], ["C", "4g", 0.2766, 0.3195, 0.0686], ["C", "4g", 0.3521, 0.3726, 0.8448], ["C", "4g", 0.3653, 0.4702, 0.0942], ["C", "4g", 0.3776, 0.3073, 0.3434], ["C", "4g", 0.4582, 0.4651, 0.3644], ["C", "4g", 0.4714, 0.1598, 0.3691], ["O", "4g", 0.075, 0.1882, 0.5855], ["O", "4g", 0.1619, 0.0204, 0.2002], ["O", "4g", 0.1956, 0.3975, 0.8016], ["O", "4g", 0.4239, 0.2348, 0.8746]], "relaxed_in": "r²SCAN+rVV10", "starting_structure": "a measured one from the Crystallography Open Database"}, "values": {"gap_slope_with_pressure_meV_per_GPa": null, "gap_slope_with_log_volume_eV": null, "least_direct_gap_slope_with_log_volume_eV": null, "hydrostatic_bulk_modulus_GPa": 12.5}, "ground_state": {"method": "r²SCAN+rVV10", "program": "dft", "energy_above_hull_meV_per_atom": 219, "band_gap_eV": 2.76, "magnetic_order": "none"}, "notes_on_the_results": {"notes": ["With 2% less and more volume (steps of 0.02 in ln V), and the shape and atoms relaxed, the pressure changes by +0.27 and −0.23 GPa, which is a bulk modulus of 12.5 GPa. Each 1% of volume changes a by −0.22%, b by 0.08% and c by 0.96%, and the angles too.", "The r²SCAN+rVV10 gap changes by +18 meV when squeezed and by −9 meV when stretched. Those make no single slope. The squeezed side alone gives a dE/d ln V of −0.92 eV and the stretched side −0.46, and neither counts as a result.", "The least direct gap changes by +18 meV when squeezed and by −7 meV when stretched. Those make no single slope. The squeezed side alone gives a dE/d ln V of −0.92 eV and the stretched side −0.33, and neither counts as a result.", "The remaining notes are on the crystal's structure and ground state.", "Its cell's c ends 7% shorter than in the measured structure from which it began. The calculation leaves out thermal and zero-point expansion."]}, "run_times": {"this_property": ["r²SCAN+rVV10 relaxation in a fixed cell, 9 runs (78 atoms, 48 k-points): from 17 s (1 step) to 2.0 min (7 steps) on 16 vCPUs, summing to 10 min.", "r²SCAN+rVV10 single point with band energies, 3 runs (78 atoms, 12 k-points): from 12 s to 19 s (both of those: bands at 21 k-points) on 16 vCPUs, summing to 47 s.", "Together these used 2.9 vCPU-hours."]}}